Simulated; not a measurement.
{"formula": "NbSe3", "space_group": "P2_1/m", "property": "relaxed structure and ground state", "method": {"name": "optB86b-vdW", "program": "VASP 6.6.1", "in_general": "The crystal is relaxed with density functional theory in VASP, a plane-wave PAW code, using optB86b-vdW, a nonlocal van der Waals functional, with spin. DFT starts from a learned potential's guess (PET-MAD or PET-OMat) where that lies near the starting structure, and from the starting structure too where the guess goes far. A few collinear magnetic orders are tried wherever a moment survives, and the relaxation keeps the starting symmetry unless such an order lowers it. All this is at 0 K, for perfectly ordered crystals, without zero-point energy, spin–orbit coupling or a Hubbard U. VASP gives the energies, forces and stresses, and our own optimiser moves the atoms and the cell, with the stress corrected for the finite cutoff."}, "structure": {"cell": {"a": 10.071, "b": 3.483, "c": 15.577, "beta": 108.19}, "sites": [["Nb", "2e", 0.0374, 0.25, 0.3824], ["Nb", "2e", 0.3314, 0.25, 0.0379], ["Nb", "2e", 0.3888, 0.25, 0.7077], ["Se", "2e", 0.1243, 0.25, 0.5676], ["Se", "2e", 0.4032, 0.25, 0.2235], ["Se", "2e", 0.4619, 0.25, 0.9056], ["Se", "2e", 0.5777, 0.25, 0.4116], ["Se", "2e", 0.751, 0.25, 0.584], ["Se", "2e", 0.7802, 0.25, 0.2512], ["Se", "2e", 0.83, 0.25, 0.0781], ["Se", "2e", 0.8417, 0.25, 0.9247], ["Se", "2e", 0.934, 0.25, 0.7385]], "relaxed_in": "optB86b-vdW", "starting_structure": "a measured one from the Crystallography Open Database", "before_relaxation": {"space_group": "P2_1/m", "cell": {"a": 10.009, "b": 3.48, "c": 15.497, "beta": 108.04}, "sites": [["Nb", "2e", 0.0347, 0.25, 0.3815], ["Nb", "2e", 0.3329, 0.25, 0.0387], ["Nb", "2e", 0.3897, 0.25, 0.7059], ["Se", "2e", 0.1244, 0.25, 0.5665], ["Se", "2e", 0.4029, 0.25, 0.2241], ["Se", "2e", 0.4613, 0.25, 0.9054], ["Se", "2e", 0.5775, 0.25, 0.4131], ["Se", "2e", 0.7533, 0.25, 0.5877], ["Se", "2e", 0.7785, 0.25, 0.2512], ["Se", "2e", 0.8312, 0.25, 0.0755], ["Se", "2e", 0.842, 0.25, 0.9246], ["Se", "2e", 0.9355, 0.25, 0.739]]}}, "values": {"volume_Å3_per_atom": 21.63, "density_g_per_cm3": 6.33, "formation_energy_eV_per_atom": -0.709, "band_gap_eV": 0.0, "magnetic_order": "none"}, "measured": ["Measured at 145 K: a = 10.009 Å, b = 3.480 Å, c = 15.497 Å and β = 108.04° (Hodeau et al., Journal of Physics C Solid State Physics, 1978; COD 1009037). The relaxed volume is 1.1% larger. In the measured cell, the relaxed fractional coordinates put every atom within 0.06 Å of its measured place."], "notes_on_the_results": {"notes": ["Relaxed NbSe₃: space group P2_1/m, 24 atoms in the primitive cell, 21.63 Å³ per atom, 6.33 g/cm³", "Neighbours: Nb1 and Nb2 have 8 Se at 2.64 to 2.77 Å. Nb3 has 8 Se at 2.65 to 2.94 Å. Se1 and Se3 have 4 Nb at 2.64 to 2.94 Å. Se2 and Se6 have 3 Nb at 2.65 to 2.75 Å and 1 Se at 2.89 to 2.91 Å. Se4 and Se5 have 2 Nb at 2.65 to 2.67 Å and 2 Se at 2.53 to 2.91 Å. Se7 has 2 Se at 2.43 and 2.89 Å and 2 Nb at 2.67 Å. Se8 and Se9 have 1 Se at 2.43 to 2.53 Å and 2 Nb at 2.65 Å. The shortest Nb–Nb distance is 3.48 Å.", "The strongest bonds, judged by their lengths, form layers, and the shortest contact between those is Se–Se at 3.31 Å.", "DFT ends in this structure both from the starting structure and from a learned potential's guess.", "Formation energy: −0.709 eV per atom, from bcc Nb (space group Im-3m) and trigonal Se (space group P3_121).", "Magnetism: no moments. No lower state came from starting with parallel spins.", "Band gap (optB86b-vdW): none, so it is a metal. The density of states at the Fermi level, averaged over about 0.1 eV, is 0.18 per eV per atom."]}, "run_times": {"this_calculation": ["The learned potential PET-MAD, first guess at the structure, which DFT may not use (24 atoms): 16 s on 4 vCPUs (AMD EPYC).", "VASP, optB86b-vdW single point, 4 runs (24 atoms, light settings): from 98 s (12 k-points, spin-polarised) to 13 min (15 k-points, spin-polarised) on 32 vCPUs, summing to 23 min.", "The learned potential PET-OMat, finite-difference Hessian to precondition DFT's relaxation, 3 runs (24 atoms): 11 to 14 s each on 4 vCPUs (AMD EPYC), summing to 38 s.", "VASP, optB86b-vdW relaxation, 3 runs (24 atoms): from 3.8 min (18 k-points, 3 steps) to 22 min (36 k-points, 9 steps) on 32 vCPUs, summing to 39 min.", "VASP, optB86b-vdW single point with band energies (24 atoms, 84 k-points, bands at 88 k-points): 6.4 min on 32 vCPUs (AMD EPYC).", "Together these used 36 vCPU-hours."]}}